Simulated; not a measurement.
{"formula": "YBi3Te6", "space_group": "P2_1/m", "property": "electric field gradients and quadrupole couplings", "method": {"name": "r²SCAN+rVV10", "program": "dft", "known_error": "In our tests on 74 crystals, 83 quadrupole couplings of various elements lay typically 10% from the measured ones, and within 25% four times in five, though small ones can be far off."}, "notes": ["The gradients are for atoms at rest. Vzz is the tensor's principal value of largest size. A coupling is the size of eQVzz/h, for the isotope's tabulated quadrupole moment Q (Stone, IAEA, INDC(NDS)-0833, 2021, and for Bi arXiv:2503.19488). A site's number counts its element's sites in the structure's order. The gradients are calculated with harder PAW data than usual, which can change the gradients at elements other than Bi by about a tenth.", "Spin–orbit coupling is left out, which can move the gradients at and beside Bi and Te. In our tests it moved some heavy elements' by next to nothing, and Bi's in Bi₂Se₃ by over half.", "The remaining notes are on the crystal's structure and ground state.", "Without spin–orbit coupling, the gap in r²SCAN+rVV10 of a compound of Pb, Bi or Po can be far wider than the real one, as it is in PbTe and Bi₂Te₃.", "With spin–orbit coupling a gap in r²SCAN+rVV10 is usually too narrow, so it needn't be nearer the real one than the gap without."], "values": {"sites": {"Y": {"Vzz_1e21_V_per_m2": -1.55, "asymmetry": 0.28}, "Bi1": {"Vzz_1e21_V_per_m2": -6.92, "asymmetry": 0.6, "Vzz_axis": "towards a neighbouring Te", "isotope": "209Bi", "quadrupole_coupling_size_MHz": 70.6, "highest_NQR_line_MHz": 11.4}, "Bi2": {"Vzz_1e21_V_per_m2": 3.47, "asymmetry": 0.55, "Vzz_axis": "at 55° to its shortest bond (to Te)", "isotope": "209Bi", "quadrupole_coupling_size_MHz": 35.4, "highest_NQR_line_MHz": 5.76}, "Bi3": {"Vzz_1e21_V_per_m2": -15.0, "asymmetry": 0.56, "Vzz_axis": "towards a neighbouring Te", "isotope": "209Bi", "quadrupole_coupling_size_MHz": 154, "highest_NQR_line_MHz": 24.9}, "Te1": {"Vzz_1e21_V_per_m2": -3.67, "asymmetry": 0.27}, "Te2": {"Vzz_1e21_V_per_m2": -39.5, "asymmetry": 0.04}, "Te3": {"Vzz_1e21_V_per_m2": -20.2, "asymmetry": 0.04}, "Te4": {"Vzz_1e21_V_per_m2": 24.7, "asymmetry": 0.47}, "Te5": {"Vzz_1e21_V_per_m2": 27.2, "asymmetry": 0.38}, "Te6": {"Vzz_1e21_V_per_m2": 10.2, "asymmetry": 0.78}}}, "structure": {"cell": {"a": 13.049, "b": 4.325, "c": 13.009, "beta": 109.9}, "sites": [["Y", "2e", 0.1917, 0.25, 0.042], ["Bi", "2e", 0.3407, 0.25, 0.4443], ["Bi", "2e", 0.599, 0.25, 0.1459], ["Bi", "2e", 0.9645, 0.25, 0.6958], ["Te", "2e", 0.1218, 0.25, 0.4776], ["Te", "2e", 0.2359, 0.25, 0.8075], ["Te", "2e", 0.5668, 0.25, 0.3891], ["Te", "2e", 0.6109, 0.25, 0.9208], ["Te", "2e", 0.7658, 0.25, 0.758], ["Te", "2e", 0.9691, 0.25, 0.1015]], "relaxed_in": "r²SCAN+rVV10", "starting_structure": "a calculated one from the Alexandria database"}, "ground_state": {"method": "r²SCAN+rVV10", "program": "dft", "energy_above_hull_meV_per_atom": 45, "magnetic_order": "none"}, "notes_on_the_results": {"notes": ["By Löwdin's projections, Bi1's p orbital along the axis of Vzz holds 0.87 electrons, and the two across it 0.85 each on average; Bi2's p orbital along the axis of Vzz holds 0.87 electrons, and the two across it 0.87 each on average; Bi3's p orbital along the axis of Vzz holds 0.89 electrons, and the two across it 0.85 each on average. These counts move charge from anions to cations, so they compare only between sites with like neighbours, and to about 0.03 electron. In our tests an imbalance of under 0.2 electron followed the gradient poorly."]}, "run_times": {"this_property": ["r²SCAN+rVV10 single point with electric field gradients (20 atoms, 56 k-points, 800 eV cutoff): 65 s on 16 vCPUs (AMD EPYC).", "r²SCAN+rVV10 single point (20 atoms, 56 k-points): 36 s on 16 vCPUs (AMD EPYC).", "Together these used 27 vCPU-minutes."]}}